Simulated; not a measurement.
{"molecule": "PMe2(SMe)", "what": "The cross section and rate for the ionisation of (methanethiolato)dimethylphosphine by electrons, with its polarisability, in the gas", "formula": "C3H9PS", "ligands": {"Me": "methyl", "SMe": "methanethiolato"}, "about": "Each species is calculated as one molecule in vacuum, in its lowest form found. Molecules are chosen to fill series, and some have never been made.", "series": ["The ions of MMe2(SMe), in the gas", "The ions of P(SMe)X2, in the gas", "The ions of PMe2X, in the gas", "The ions of PMe₃₋ₙ(SMe)ₙ, in the gas"], "method": {"structure": "The lowest form found of the neutral, a singlet, from starts that the learned potential OrbMol-v2 proposed. It was relaxed in ωB97X-D3(BJ), in PySCF.", "cross_section": "The binary-encounter-Bethe (BEB) model of Kim and Rudd (Phys. Rev. A 50, 3954), a formula with no fitted constant, on the binding and kinetic energies of Hartree–Fock orbitals from PySCF 2.15.1. Those are in def2-TZVP. The level with the largest share (94%) of the orbital that ωB97X-D3(BJ)'s ion lacks is moved to ωB97M-V's vertical ionisation energy, as is any that lies above that, and the others keep Hartree–Fock's energies, which are often too deep. The rates depend strongly on those levels, so they're rougher than the peak. It's the total over all the ions that a collision gives, but leaves out excitation followed by autoionisation. Orbitals of like energies are listed together. Atoms beyond Ne have that basis uncontracted, and SBKJC core potentials, after Huo and Kim (Chem. Phys. Lett. 319, 576). Ionisation from those cores is left out.", "on_G₀W₀'s_levels": "The same sum, on ωB97X-D3(BJ)'s orbitals in that basis, with their binding energies from PySCF's G₀W₀ (density-fitted, by analytic continuation), and with no level moved. Each estimates a band of the photoelectron spectrum, without spin–orbit coupling, though beyond about 20 eV a real band often breaks up into satellites. Levels that DFT puts deeper than 40 eV only keep DFT's energies, and are marked so. A level's make-up is Löwdin's, in the free atoms' orbitals.", "dipole_and_polarisability": "ωB97M-V without its VV10 term, in PySCF, with all electrons in x2c-TZVPPall and diffuse functions. The polarisability is the electronic part alone, from the dipole in small static fields."}, "checks_against_measurements": ["On 13 measured peak cross sections of main-group molecules (etchants, CO2 and halides of Si, Ga, Ge and Sn), BEB on Hartree–Fock's levels is off by a mean of 1.54 Å² (20.6%), and it misses the limits that were set beforehand (20% in values, 50% in their differences, and 85% of those with the right sign). Its mean signed error is -9.8%, and its largest is 3.71 Å². Its differences between related molecules are 38% off, and 10 of the 11 that are clearly not zero have the right sign. On those 13, BEB on G₀W₀'s levels is off by 22.7%, and misses the limits too. On 7 more (alcohols, oxides of nitrogen and C2H2), which are too few to judge, the two are off by 12.5% and 20.6%, or 16.1% and 19.5% with a rough value for SiMe4.", "The rates, and the cross sections away from the peak, aren't checked.", "On 240 measured photoelectron bands up to 20 eV, of 50 small closed-shell molecules with no metal (matched in order), G₀W₀ is off by a mean of 0.24 eV (1.6%) and at most 1.0 eV, which passes the limit of 3% that was set beforehand. On 58 measured first bands of closed shells, many with heavy atoms, G₀W₀ is off by a mean of 0.15 eV (1.3%) and at most 0.5 eV, which passes the limit of 3% that was set beforehand. Radicals' aren't checked.", "On 16 measured polarisabilities (of hydrides, halides, three metallocenes and OsO4), ωB97M-V is off by a mean of 0.31 Å³ (3.6%), which passes the limit of 6% that was set beforehand, as do its trends. It had no case like this one, so this counts as unchecked."], "vertical_ionisation_energy_eV": {"ωB97M-V": 8.49, "PBE0-D3(BJ)": 8.31, "r²SCAN-D4": 8.21, "B2GP-PLYP-D3(BJ)": 8.45, "CCSD(T)": 8.58}, "Hartree–Fock_orbitals_[binding_eV,kinetic_eV,electrons]": [[9.0, 19.9, 2, "moved to the ionisation energy"], [9.5, 21.4, 2], [12.0, 23.6, 2], [12.8, 27.6, 2], [13.2, 26.1, 2], [15.1, 26.2, 4], [15.8, 24.9, 4], [16.1, 23.3, 4], [19.3, 19.8, 2], [23.3, 25.0, 2], [25.5, 33.6, 2], [27.1, 28.6, 2], [28.5, 19.7, 2], [305.7, 435.9, 6]], "BEB_cross_section_Å²": {"10 eV": 0.483, "12 eV": 1.37, "15 eV": 3.08, "20 eV": 6.74, "30 eV": 11.8, "50 eV": 15.7, "70 eV": 16.2, "100 eV": 15.4, "200 eV": 11.8, "500 eV": 6.7, "1000 eV": 4.01}, "its_peak": {"eV": 67, "Å²": 16.2}, "BEB_rate_coefficient_for_Maxwellian_electrons_m³_per_s": {"kT = 2 eV": {"value": 7e-16, "with_the_methods'_highest_and_lowest_ionisation_energies": [6.8e-16, 7.9e-16]}, "kT = 3 eV": {"value": 4.6e-15, "with_the_methods'_highest_and_lowest_ionisation_energies": [4.5e-15, 5e-15]}, "kT = 5 eV": {"value": 2.6e-14, "with_the_methods'_highest_and_lowest_ionisation_energies": [2.6e-14, 2.7e-14]}, "kT = 10 eV": {"value": 1.2e-13, "with_the_methods'_highest_and_lowest_ionisation_energies": [1.2e-13, 1.3e-13]}}, "on_G₀W₀'s_levels": {"G₀W₀_levels_[binding_eV,kinetic_eV,electrons,make-up]": [[8.7, 21.0, 2, "40% S 3p, 36% P 3p"], [9.1, 21.7, 2, "59% S 3p, 20% P 3p"], [11.3, 24.3, 2, "38% S 3p, 22% C 2p"], [12.1, 28.3, 2, "55% C 2p, 20% P 3p"], [12.5, 26.5, 2, "37% S 3p, 37% C 2p"], [14.2, 26.7, 4, "58% C 2p, 36% H 1s"], [14.8, 25.1, 4, "58% C 2p, 32% H 1s"], [15.1, 23.3, 4, "55% C 2p, 28% H 1s"], [17.4, 20.6, 2, "34% C 2p, 27% P 3s"], [20.6, 26.6, 2, "25% C 2s, 24% S 3s"], [22.4, 34.5, 2, "52% C 2s, 36% H 1s"], [23.5, 28.7, 2, "46% C 2s, 27% H 1s"], [24.5, 18.9, 2, "31% S 3s, 27% C 2s"], [279.7, 435.5, 6, "99% C 1s", "DFT's"]], "BEB_cross_section_Å²": {"10 eV": 0.515, "12 eV": 1.48, "15 eV": 3.53, "20 eV": 7.8, "30 eV": 13.5, "50 eV": 17.5, "70 eV": 17.9, "100 eV": 16.9, "200 eV": 12.8, "500 eV": 7.25, "1000 eV": 4.33}, "its_peak": {"eV": 64, "Å²": 17.9}, "BEB_rate_coefficient_for_Maxwellian_electrons_m³_per_s": {"kT = 2 eV": 7.7e-16, "kT = 3 eV": 5.2e-15, "kT = 5 eV": 3e-14, "kT = 10 eV": 1.4e-13}, "agreement": "Its first level, at 8.67 eV, is 2% above ωB97M-V's vertical ionisation energy. Its peak is 10% above that on Hartree–Fock's levels, and its rate at kT = 3 eV is 13% above theirs."}, "in_ωB97M-V": {"dipole_moment_D": 0.67, "mean_polarisability_Å³": 13.4}, "atoms_in_ωB97X-D3(BJ)_Å": "P 0.000 0.000 0.000; C 0.636 0.649 1.598; H -0.043 0.347 2.408; H 1.626 0.207 1.795; H 0.723 1.746 1.596; C 1.144 0.870 -1.144; H 1.157 1.958 -0.975; H 0.842 0.672 -2.182; H 2.161 0.474 -0.994; C -3.000 -0.081 -0.202; S -1.714 1.188 -0.278; H -3.957 0.420 -0.403; H -3.044 -0.546 0.792; H -2.832 -0.854 -0.964", "run_times": ["ωB97X-D3(BJ) relaxations of a neutral species, with its vibrations, and its single points in four functionals and with spin–orbit coupling, and its ions at that structure, its Hartree–Fock orbitals and its dipole in small fields, in PySCF (14 atoms): 481 s on 4 vCPUs (AMD EPYC).", "ωB97X-D3(BJ) single points of a neutral and its cation, with the neutral's Hartree–Fock orbitals and G0W0 levels, in PySCF (14 atoms): 92 s on 4 vCPUs (Intel Xeon)."]}